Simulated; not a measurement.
{"formula": "Na", "space_group": "R-3m", "property": "optical response and colour of a metal", "method": {"name": "r²SCAN", "program": "dft", "known_error": "In our tests on 21 metals, its reflectance near 633 nm missed the measured one by 4 percentage points in the median, but by 19 to 28 in copper, TiN and AuAl₂, and in an earlier test by 38 in VN."}, "notes": ["The spectrum is that of independent particles, without local fields or spin–orbit coupling. The free electrons' damping isn't calculated, but taken as 0.1 eV. The transitions between bands are smeared by 0.1 eV, and their lifetimes, which would smooth peaks and dips, are left out.", "A reflectance is a flat surface's at normal incidence, and the colour is that of its mirror reflection in daylight. They and ε are means over polarisations. The film is free-standing and has that mean ε, and the sunlight is AM1.5G. The sphere is far smaller than the wavelength, and a value for a range is a mean over photon energy.", "The lowest plasmon is taken as the first energy at which ε₁ rises through zero with an ε₂ under 2, or under 5 if that zero is sharp. The strongest peak of energy loss can lie far higher."], "structure": {"cell": {"a": 3.77, "c": 27.604}, "sites": [["Na", "3a", 0, 0, 0], ["Na", "6c", 0, 0, 0.2222]], "relaxed_in": "r²SCAN", "starting_structure": "a calculated one from the Materials Project"}, "values": {"unscreened_plasma_energy_of_free_electrons_eV": 6.1, "polarisation_of_plasmon_and_onset": "none, as they are those of the mean ε", "lowest_plasmon_eV": 5.97, "interband_onset_eV": null, "reflectance_percent": {"450 nm": 94, "550 nm": 95, "633 nm": 96, "650 nm": 96}, "permittivity_at_633_nm": {"ε1": -8.6, "ε2": 0.6}, "interband_ε2": {"0.5 eV": 0.08, "0.75 eV": 0.19, "1 eV": 0.22, "1.25 eV": 0.18, "1.5 eV": 0.13, "2 eV": 0.1, "3 eV": 0.09, "5 eV": 0.03}, "plasmonic_quality_−ε1/ε2_at_633_nm": 14, "colour_CIELAB": {"L*": 98, "a*": 0, "b*": 1, "C*": 1}, "sunlight_absorbed_by_an_opaque_piece_percent": 4, "daylight_through_a_10_nm_film_percent": 81, "width_of_hyperbolic_range_eV": 0.0, "absorption_of_a_small_sphere_in_water_um2_per_um3": {"400 to 700 nm": 193, "700 to 1350 nm": 1.1}, "mean_interband_ε2_from_800_to_2500_nm": 0.17}, "measured": ["Measured on Na (bcc, Im-3m): plasma energy 5.71 eV (optical).", "Measured on Na (Im-3m): plasma energy 5.7 eV (Drude fit to optical data)."], "ground_state": {"method": "r²SCAN", "program": "dft", "energy_above_hull_meV_per_atom": 0, "magnetic_order": "none"}, "notes_on_the_results": {"notes": ["With the transitions between bands, the lowest plasmon lies at 5.97 eV, where the mean ε₁ rises through zero and ε₂, with the free electrons' part, is 0.04.", "Up to 8 eV, the mean ε₂ of the transitions between bands has a local peak of 0.22 at 1.0 eV. It stays under 1 up to 20 eV, the highest energy that is looked at. A clear window, in which it stays under 1 just above the plasmon, is looked for only where the plasmon lies under 5 eV.", "Between 0.5 and 5 eV, a small sphere of it in water absorbs with its most prominent peak at 2.85 eV, where its cross-section for each volume is 1180 μm² per μm³ and ε is −3.5 + 0.25i. The sphere's plasmon needs ε₁ near −3.5 and a small ε₂."]}, "run_times": {"this_property": ["r²SCAN single point with independent-particle optics (3 atoms, 675 k-points, 46 bands, k·p interpolation between the k-points): 23 s on 4 vCPUs (AMD EPYC)."]}}